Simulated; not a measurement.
{"formula": "TiCo6Sn6", "space_group": "P6/mmm", "property": "Bader charges", "method": {"name": "r²SCAN, with Bader's analysis of the density", "program": "our DFT code", "known_error": "In our tests on over 100 crystals, our DFT code's and VASP's mean charges of an element differed by 0.01 e in the median, and by about 0.3 e at most, in perchlorates, where our DFT code's match a calculation with all the electrons."}, "notes": ["Sites are numbered by element in the order of the structure's list, and are given only where an element's atoms differ by 0.05 e or more.", "A Bader charge is not an oxidation state: in a salt it's usually smaller, and in an alloy it also counts how the atoms share the space.", "Our own script averages the atoms' charges, and gives any maximum of the density on a bond between two like atoms of a non-metal or metalloid to those atoms.", "Electrons between the atoms, as in an electride, count as an atom's unless the density has a maximum there.", "The values leave out spin–orbit coupling.", "The remaining notes are on the crystal's structure and ground state.", "r²SCAN puts the magnetic metals Cr, Fe and Co too low in energy beside many of their compounds, so one that has been made can seem unstable, most of all where that element is among its competing phases. r²SCAN puts grey tin, the reference for Sn, about 0.1 eV per atom too far below white tin, the metal (against the real difference in Mehl et al., arXiv:2010.07168). So a metal's formation energy can be about 0.1 eV too high for each Sn atom, as our fit to measured intermetallics also finds, with a wide scatter. That changes its energy above the hull only where elemental Sn is a competing phase.", "r²SCAN can give a metal moments that are too large, or that the real one lacks, and can choose the wrong order."], "values": {"mean_charges_e": {"Ti": 1.2, "Co": -0.21, "Sn": 0.01}, "charges_of_unlike_sites_e": {"Sn1": -0.15, "Sn2": 0.26, "Sn3": -0.07}, "mean_basin_volumes_Å3": {"Ti": 12.5, "Co": 13.0, "Sn": 19.6}}, "structure": {"cell": {"a": 5.3, "c": 8.545}, "sites": [["Ti", "1a", 0, 0, 0], ["Co", "6i", 0.5, 0, 0.2479], ["Sn", "2c", "1/3", "2/3", 0], ["Sn", "2d", "1/3", "2/3", 0.5], ["Sn", "2e", 0, 0, 0.3272]], "relaxed_in": "r²SCAN", "starting_structure": "a guess, made by putting other elements into a known structure and scaling its cell"}, "ground_state": {"method": "r²SCAN", "program": "our DFT code", "energy_above_hull_meV_per_atom": 159, "magnetic_order": "antiferromagnetic"}, "run_times": {"this_property": ["Our DFT code, r²SCAN single point with Bader charges (26 atoms, 300 k-points, spin-polarised): 2.7 min on 16 vCPUs (Intel Xeon)."]}}